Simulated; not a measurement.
{"formula": "Eu2Sn3O8", "space_group": "C2/m", "property": "Mössbauer parameters", "of": {"nucleus": "151Eu"}, "method": {"name": "r²SCAN", "program": "dft", "known_error": "In our tests its isomer shifts missed 26 measured ones by 1.3 mm/s on average, of a range of 14."}, "notes": ["The parameters are for atoms at rest. Velocities are for the γ ray of 21.54 keV. The coupling is eQVzz, for the ground level's tabulated quadrupole moment Q of +903 mb (Stone, IAEA, INDC(NDS)-0833, 2021).", "The isomer shift is against EuF₃, from the density at the nucleus by a straight line that is fitted to the measured shifts of 26 sites. It spreads the shifts of Eu(II) about half as widely again as they are measured. For Eu(III) it has held only in oxides and a fluoride. Beside Cl and Br, r²SCAN left that ion partly divalent, and its shift 4 mm/s too low. We haven't compared this nucleus's calculated couplings with measured ones.", "Spin–orbit coupling is left out, which can move the gradients at and beside Eu and Sn. In our tests it moved some heavy elements' by next to nothing, and Bi's in Bi₂Se₃ by over half.", "The gradients are those of the magnetic state, whose order, uneven filling of the orbitals or slight distortion can give a site a gradient or an asymmetry that the structure's symmetry forbids.", "In a metal, Eu that is really trivalent or of intermediate valence can come out too nearly divalent, with a shift that is several mm/s too low.", "The remaining notes are on the crystal's structure and ground state.", "r²SCAN can make the volume of a compound of divalent Eu 5% too small.", "r²SCAN can choose the wrong magnetic order in a metal."], "caution": "The crystal's structure or ground state is in some doubt; see the notes after the results.", "values": {"sites": {"Eu": {"isomer_shift_mm_per_s": -10.0, "quadrupole_coupling_mm_per_s": -12.95, "Vzz_1e21_V_per_m2": -10.3, "asymmetry": 0.17, "Vzz_axis": "at 48° to its shortest bond (to O)"}}}, "structure": {"cell": {"a": 11.752, "b": 6.478, "c": 5.416, "beta": 110.73}, "sites": [["Eu", "4i", 0.2818, 0, 0.8411], ["Sn", "2a", 0, 0, 0], ["Sn", "4h", 0, 0.261, 0.5], ["O", "4i", 0.0974, 0, 0.4102], ["O", "4i", 0.3934, 0, 0.5456], ["O", "8j", 0.1053, 0.2176, 0.8958]], "relaxed_in": "r²SCAN", "starting_structure": "a guess, made by putting other elements into another crystal's structure, and relaxing or resizing it with learned potentials"}, "ground_state": {"method": "r²SCAN", "program": "dft", "energy_above_hull_meV_per_atom": 68, "magnetic_order": "antiferromagnetic", "kind_of_order_is_decided_in_this_method": false}, "notes_on_the_results": {"notes": ["No hyperfine field is given, since in our tests at Eu and Gd its contact part was 3 to 8 times the whole measured field.", "The remaining notes are on the crystal's structure and ground state.", "The magnetic order is undecided, since the lowest states are too close to rank with confidence.", "r²SCAN puts europium's filled 4f states too high, which often closes a gap. In that functional the crystal's electrons nearly fill whole bands, so the real one may well be a semiconductor.", "Spin–orbit coupling takes the ground state's density of states at the Fermi level from 0.46 to 0.79 per eV per atom. So large a change may come from a sharp peak, and is then unreliable."]}, "run_times": {"this_property": ["r²SCAN single point with electric field gradients, 2 runs (26 atoms, spin-polarised): 53 s (160 k-points) and 73 s (256 k-points) on 16 vCPUs (Intel Xeon)."]}}